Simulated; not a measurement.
{"formula": "NiRhIr2", "space_group": "I-4m2", "property": "Bader charges", "method": {"name": "r²SCAN, with Bader's analysis of the density", "program": "our DFT code", "known_error": "In our tests on over 100 crystals, our DFT code's and VASP's mean charges of an element differed by 0.01 e in the median, and by about 0.3 e at most, in perchlorates, where our DFT code's match a calculation with all the electrons."}, "notes": ["A Bader charge is not an oxidation state: in a salt it's usually smaller, and in an alloy it also counts how the atoms share the space.", "Our own script averages the atoms' charges, and gives any maximum of the density on a bond between two like atoms of a non-metal or metalloid to those atoms.", "Electrons between the atoms, as in an electride, count as an atom's unless the density has a maximum there.", "The values leave out spin–orbit coupling.", "The remaining notes are on the crystal's structure and ground state.", "r²SCAN can give a metal moments that are too large, or that the real one lacks, and can choose the wrong order."], "caution": "The crystal's structure or ground state is in some doubt; see the notes after the results.", "values": {"mean_charges_e": {"Ni": 0.33, "Rh": 0.02, "Ir": -0.17}, "mean_basin_volumes_Å3": {"Ni": 9.7, "Rh": 13.2, "Ir": 15.1}}, "structure": {"cell": {"a": 3.753, "c": 7.534}, "sites": [["Ni", "2a", 0, 0, 0], ["Rh", "2c", 0, 0.5, 0.25], ["Ir", "2b", 0, 0, 0.5], ["Ir", "2d", 0, 0.5, 0.75]], "relaxed_in": "r²SCAN", "starting_structure": "a calculated one from the Alexandria database"}, "ground_state": {"method": "r²SCAN", "program": "our DFT code", "energy_above_hull_meV_per_atom": 17, "magnetic_order": "ferromagnetic", "kind_of_order_is_decided_in_this_method": false}, "notes_on_the_results": {"notes": ["The remaining notes are on the crystal's structure and ground state.", "The magnetic order is undecided, since the lowest states are too close to rank with confidence."]}, "run_times": {"this_property": ["Our DFT code, r²SCAN single point with Bader charges (4 atoms, 4,800 k-points, spin-polarised): 3.0 min on 4 vCPUs (AMD EPYC)."]}}